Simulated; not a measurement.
{"formula": "Zr6PdZn", "space_group": "Pm-3", "property": "magnetic ground state among collinear orders", "method": {"name": "r²SCAN", "program": "dft", "known_error": "On metals with no moment on V to Ni or in an f shell in our tests, it told rightly whether a magnet has a net moment or is an antiferromagnet in 4 of 7, gave moments to 7 of 18 that have no magnetic order, and made weak magnets' moments several times too large. Its competing phases and elements may have used any of our builds. Put on one zero, their energies agreed within 0.13 meV per atom in nine of ten, but about one magnetic run in fifty ended in another state."}, "notes": ["The moments are spins alone, and a site's is that within a sphere whose radius is about 0.4 of its atom's shortest bond."], "caution": "Some of these results are doubtful; see the notes after them.", "structure": {"cell": {"a": 5.48}, "sites": [["Zr", "6f", 0.2487, 0, 0.5], ["Pd", "1a", 0, 0, 0], ["Zn", "1b", 0.5, 0.5, 0.5]], "relaxed_in": "r²SCAN", "starting_structure": "a calculated one from the Alexandria database"}, "values": {"magnetic_order": "ferromagnetic", "kind_of_order_is_decided_in_this_method": false, "net_moment_μB_per_formula_unit": 0.69, "magnetisation_T": 0.049, "site_moments_μB": {"Zr": 0.06}, "spin_polarisation_at_fermi_level_percent": -2, "list_of_orders": [{"order": "parallel spins", "energy_meV_per_magnetic_atom": 0}, {"order": "no moments", "energy_meV_per_magnetic_atom": 0.7}]}, "ground_state": {"method": "r²SCAN", "program": "dft", "energy_above_hull_meV_per_atom": 66}, "notes_on_the_results": {"notes": ["By their coarse meshes of k-points, the list's energies can be several meV off.", "The polarisation is averaged over about 0.1 eV, and is negative since it favours the minority spin.", "Another structure of this formula, one from Alexandria in space group I4/mmm, lies 35 meV per atom below the crystal.", "The magnetic order is undecided, since the lowest states are too close to rank with confidence. One of them has no moments, and the values are for another. DFT often gives a metal weak moments that the real one lacks, so this one's may not be real.", "This is the lowest state found from seven collinear starts. The list's distances and energies, per Zr, are from rougher runs with fewer k-points, on the structure relaxed from parallel spins. With the full k-points, and relaxed only where that promised a gain, the best other state lies 0.3 meV per Zr higher."]}}